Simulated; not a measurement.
{"formula": "ScTaB4", "space_group": "P6/mmm", "property": "Bader charges", "method": {"name": "r²SCAN, with Bader's analysis of the density", "program": "our DFT code", "known_error": "In our tests on over 100 crystals, our DFT code's and VASP's mean charges of an element differed by 0.01 e in the median, and by about 0.3 e at most, in perchlorates, where our DFT code's match a calculation with all the electrons."}, "notes": ["A Bader charge is not an oxidation state: in a salt it's usually smaller, and in an alloy it also counts how the atoms share the space.", "Our own script averages the atoms' charges, and gives any maximum of the density on a bond between two like atoms of a non-metal or metalloid to those atoms.", "Electrons between the atoms, as in an electride, count as an atom's unless the density has a maximum there.", "The values leave out spin–orbit coupling."], "caution": "The crystal's structure or ground state is in some doubt; see the notes after the results.", "structure": {"cell": {"a": 3.083, "c": 6.876}, "sites": [["Sc", "1a", 0, 0, 0], ["Ta", "1b", 0, 0, 0.5], ["B", "4h", "1/3", "2/3", 0.2559]], "relaxed_in": "r²SCAN", "starting_structure": "a calculated one from the Open Quantum Materials Database"}, "values": {"mean_charges_e": {"Sc": 1.51, "Ta": 1.58, "B": -0.77}, "mean_basin_volumes_Å3": {"Sc": 9.3, "Ta": 11.5, "B": 9.0}}, "ground_state": {"method": "r²SCAN", "program": "our DFT code", "energy_above_hull_meV_per_atom": 11, "magnetic_order": "none"}, "notes_on_the_results": {"notes": ["The remaining notes are on the crystal's structure and ground state.", "The crystal lies 11 meV per atom above another structure of this formula, one from Alexandria in space group Immm."]}, "run_times": {"this_property": ["Our DFT code, r²SCAN single point with Bader charges (6 atoms, 1,792 k-points): 10 s on 4 vCPUs (AMD EPYC)."]}}